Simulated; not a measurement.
{"formula": "Rb2KSnF6", "space_group": "R-3m", "property": "electric field gradients and quadrupole couplings", "method": {"name": "r²SCAN", "program": "dft", "known_error": "In our tests on 74 crystals, 83 quadrupole couplings of various elements lay typically 10% from the measured ones, and within 25% four times in five, though small ones can be far off."}, "notes": ["The gradients are for atoms at rest. Vzz is the tensor's principal value of largest size. A coupling is the size of eQVzz/h, for the isotope's tabulated quadrupole moment Q (Stone, IAEA, INDC(NDS)-0833, 2021). A site's number counts its element's sites in the structure's order.", "Spin–orbit coupling is left out, which can move the gradients at and beside Sn. In our tests it moved some heavy elements' by next to nothing, and Bi's in Bi₂Se₃ by over half.", "The remaining notes are on the crystal's structure and ground state.", "The gap of a halide in r²SCAN is typically 25 to 35% too narrow, by our tests."], "values": {"sites": {"Rb1": {"Vzz_1e21_V_per_m2": -0.88, "asymmetry": 0.0, "isotope": "87Rb", "quadrupole_coupling_size_MHz": 2.85, "highest_NQR_line_MHz": 1.42}, "Rb2": {"Vzz_1e21_V_per_m2": -3.36, "asymmetry": 0.0, "isotope": "87Rb", "quadrupole_coupling_size_MHz": 10.8, "highest_NQR_line_MHz": 5.42}, "K": {"Vzz_1e21_V_per_m2": -0.62, "asymmetry": 0.0, "Vzz_axis": "along c", "isotope": "39K", "quadrupole_coupling_size_MHz": 0.899, "highest_NQR_line_MHz": 0.45}, "Sn1": {"Vzz_1e21_V_per_m2": -0.43, "asymmetry": 0.0}, "Sn2": {"Vzz_1e21_V_per_m2": -1.28, "asymmetry": 0.0}, "F1": {"Vzz_1e21_V_per_m2": 10.3, "asymmetry": 0.06}, "F2": {"Vzz_1e21_V_per_m2": 2.16, "asymmetry": 0.45}}}, "structure": {"cell": {"a": 6.553, "c": 34.026}, "sites": [["Rb", "6c", 0, 0, 0.1451], ["Rb", "6c", 0, 0, 0.2653], ["K", "6c", 0, 0, 0.4046], ["Sn", "3a", 0, 0, 0], ["Sn", "3b", 0, 0, 0.5], ["F", "18h", 0.1414, 0.8586, 0.0336], ["F", "18h", 0.1664, 0.8336, 0.4581]], "relaxed_in": "r²SCAN", "starting_structure": "a calculated one from the Alexandria database"}, "ground_state": {"method": "r²SCAN", "program": "dft", "energy_above_hull_meV_per_atom": 84, "magnetic_order": "none"}, "run_times": {"this_property": ["r²SCAN single point with electric field gradients (20 atoms, 108 k-points): 8 s on 4 vCPUs (AMD EPYC)."]}}